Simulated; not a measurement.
{"title": "The resistivity that dilute N adds to IrAl", "method": "Plane-wave PAW DFT in our DFT code, at 570 eV with a Fermi–Dirac smearing of 0.1 eV. In a small cell of 64 sites, r²SCAN relaxed each defect from one or more shaken starts with no symmetry, and the lowest end was searched for lower electronic and magnetic states in each functional but LAK, which is run without spin, and only where r²SCAN finds no moment. A moment that gains under 0.01 eV is dropped. That form, and up to two within 0.2 eV of it, were then relaxed with their symmetry held in a large cell of 216 sites at the crystal's own lattice, which chose between them. The resistivity is that of a lone defect in the infinite metal, to all orders in the large cell's self-consistent potential (on 3×3×3 k-points), and is averaged over its equivalent sites and orientations. One at.% is one defect for each 100 of the crystal's atoms. At the Al site, a separate search in that small cell began with the guest in holes beside the empty site, or in the place of an unlike neighbour that had moved onto it. A few of its lowest new ends were further starts, and were ranked in the large cell too. One is taken if it's lower by about 0.02 eV or more. At the Al site, a lower form of another sort, with the guest well off that site or a host atom off its own, is given separately, as a pair. Its gain is from the final runs, while the energies of the next lowest ends are the relaxations', so the two can differ. PBEsol, RPBE and LAK take the same structure, scaled to their own volume of the crystal. It's the cold, dilute limit, with no phonons, clusters or Kondo effect, and with no spin–orbit coupling unless that is named.", "our tests": "In our r²SCAN tests on about ten symmetric defects in six good metals, a denser mesh or a smearing of 0.04 eV changed the resistivity by at most 2%, and a cell of half the size by at most 4% (or 5% for one very weak scatterer). On 28 impurities' places, about twice as many fresh starts of the same kinds found nothing lower by more than about 0.01 eV, but other kinds of start often did. The functionals' spread is no bound on the error. Every guest between the sites also had a separate search, which began with it in a host atom's place. That found a lower form for about one in twelve, all in compounds, and their records give that form or tell of it. About half of all the guests between the sites also had a wider search in VASP, which led to a form lower than ours for about 4% of them, so some of the rest probably have one too. Where H, B, C, N, O, F, P, S, Cl or Ar stands for a host atom, it was also searched from farther off that site. That found a lower form or pair at about one site in five, as their records say. Other guests had that search only in a few roomy hosts. About 600 of the searched sites also had a wider search in VASP, which led to a still lower form or pair at about 4% of them, so some of the rest probably have one too.", "lab check": "This method passed its lab check on elemental metals. The main method differed from the measured residual resistivities of 67 solutes and vacancies, in 12 elemental metals, by 30% on average, where our limit for passing is 35%. The 6 vacancies were off by a factor of 1.6 on average (5 too high), and the 12 solutes in cobalt by a factor of 1.6 on average (11 too low). The worst was a magnetic solute, too low by a factor of 4.9 in r²SCAN, but within a quarter in three other functionals. The main method differed from 6 less certain values, among them Ru's only two, by a factor of 2.3 on average. We found no measurement for Rh, Ir or a compound.", "host": {"formula": "IrAl", "structure": "CsCl type", "space group": "Pm-3m (221)", "a, b and c in r²SCAN, Å": [2.994, 2.994, 2.994]}, "defects": [{"defect": "N between the sites", "the added resistivity in the dilute limit, in µΩ·cm per at.%, as a mean over directions": {"r²SCAN": 42.2, "PBEsol": 41.1, "RPBE": 41.7, "LAK": 47.9}, "the methods' range, as % of their mean": 16, "that resistivity from the small cell, in r²SCAN": {"relaxed": 21.8, "relaxed, with spin–orbit coupling": 25.7}, "the relaxed defect, in r²SCAN": {"nearest atoms' distances from it, Å (and those of their sites in the perfect crystal)": ["2 Ir at 1.97 (1.50)", "4 Al at 2.01 (2.12)"], "largest move of a host atom, Å": 0.48, "swelling of the crystal at a fixed number of sites, Å³, from the stress": 10.3, "Bader charge, e": -2.12, "host atoms' median Bader charges, e": {"Ir": -2.32, "Al": 2.33}}, "search": {"starts": 5, "of which ended in this form": 5}, "doubts": ["Some of these results are doubtful; see the notes after them."], "notes_on_the_results": {"doubts": ["The small cell's value is 48% lower, so the large one's may not have converged.", "Its r²SCAN energy of formation is about 0.3 eV lower than in the small cell, and so may not have converged.", "Spin–orbit coupling, which these values lack, raises the small cell's by 18%."]}}, {"defect": "N bound to a vacancy on the Ir site", "the added resistivity in the dilute limit, in µΩ·cm per at.%, as a mean over directions": {"r²SCAN": 18.7, "PBEsol": 17.8, "RPBE": 17.0, "LAK": 20.7}, "the methods' range, as % of their mean": 20, "that resistivity from the small cell, in r²SCAN": {"relaxed": 24.6, "with the host's atoms left on their sites": 56.6, "relaxed, with spin–orbit coupling": 32.0}, "the relaxed defect, in r²SCAN": {"nearest atoms' distances from it, Å (and those of their sites in the perfect crystal)": ["4 Al at 1.94 (2.14)", "1 Ir at 2.07 (1.77)"], "largest move of a host atom, Å": 0.3, "distance from the site's middle, Å": 1.22, "swelling of the crystal at a fixed number of sites, Å³, from the stress": -2.3, "Bader charge, e": -2.21, "host atoms' median Bader charges, e": {"Ir": -2.32, "Al": 2.33}}, "search": {"starts": 6, "of which ended in this form": 6}, "doubts": ["Some of these results are doubtful; see the notes after them."], "notes_on_the_results": {"doubts": ["The small cell's value is 32% higher, so the large one's may not have converged.", "Its r²SCAN energy of formation is about 0.6 eV lower than in the small cell, and so may not have converged.", "Spin–orbit coupling, which these values lack, raises the small cell's by 30%."]}}, {"defect": "N beside a vacancy on the Al site", "the added resistivity in the dilute limit, in µΩ·cm per at.%, as a mean over directions": {"r²SCAN": 40.4, "PBEsol": 42.5, "RPBE": 45.8, "LAK": 41.3}, "the methods' range, as % of their mean": 13, "that resistivity from the small cell, in r²SCAN": {"relaxed": 43.1, "with the host's atoms left on their sites": 77.4, "relaxed, with spin–orbit coupling": 45.8}, "the relaxed defect, in r²SCAN": {"nearest atoms' distances from it, Å (and those of their sites in the perfect crystal)": ["1 Al at 1.80 (1.55)", "4 Ir at 2.17 (2.12)"], "largest move of a host atom, Å": 0.25, "distance from the site's middle, Å": 1.44, "swelling of the crystal at a fixed number of sites, Å³, from the stress": 0.3, "Bader charge, e": -1.41, "host atoms' median Bader charges, e": {"Ir": -2.32, "Al": 2.33}}, "search": {"starts": 6, "of which ended in this form": 6}, "doubts": ["Some of these results are doubtful; see the notes after them."], "notes_on_the_results": {"doubts": ["In r²SCAN it's only metastable, since the same atoms are 0.93 eV lower as a pair: N at a vacancy of Ir, near Ir on the Al site."]}}], "lower pairs": [{"defect": "N at a vacancy of Ir, near Ir on the Al site", "the added resistivity in the dilute limit, in µΩ·cm per at.%, as a mean over directions": {"r²SCAN": 118.0, "PBEsol": 111.0, "RPBE": 108.0, "LAK": 134.0}, "the methods' range, as % of their mean": 22, "its energy less that of N beside a vacancy on the Al site, which has the same atoms, eV": {"r²SCAN": -0.93, "PBEsol": -0.97, "RPBE": -0.93}, "that resistivity from the small cell, in r²SCAN": {"relaxed": 115.0, "relaxed, with spin–orbit coupling": 135.0}, "the relaxed defect, in r²SCAN": {"nearest atoms' distances from it, Å (and those of their sites in the perfect crystal)": ["1 Al at 1.91 (2.12)", "1 Al at 1.93 (2.14)", "2 Al at 1.95 (2.13)", "1 Ir at 2.07 (1.76)"], "largest move of a host atom, Å": 2.18, "distance from the site's middle, Å": 3.45, "its distance from the nearest site, which is Ir's, Å": 1.23, "host atoms that moved over 1 Å": ["Ir by 2.18 Å, to 0.41 Å from the nearest site, which is Al's"], "swelling of the crystal at a fixed number of sites, Å³, from the stress": 0.0, "Bader charge, e": -2.19, "host atoms' median Bader charges, e": {"Ir": -2.31, "Al": 2.33}}, "search": {"starts": 8, "of which ended in this form": 1, "next lowest ends, in r²SCAN": [{"eV higher, in the large cell": 0.06, "nearest atoms": {"Al": 3, "Ir": 2}, "shortest distance, Å": 1.85}, {"eV higher, in the large cell": 0.84, "nearest atoms": {"Al": 1, "Ir": 4}, "shortest distance, Å": 1.8}]}, "doubts": ["Some of these results are doubtful; see the notes after them."], "notes_on_the_results": {"doubts": ["Its r²SCAN energy of formation is about 0.8 eV lower than in the small cell, and so may not have converged.", "Spin–orbit coupling, which these values lack, raises the small cell's by 17%."]}}], "where it sits": {"about": "Each place's energy over the lowest one's, in eV, with any host atom that it replaces returned to the crystal. Vibrations are left out, and this doesn't say how much dissolves. Those of the lower pairs that have a displaced host atom are left out of all this, and can be the lowest near a bound. The energies depend on the host's chemical potentials, and are given at the two outer bounds, where one of its own point defects costs nothing. A compound that forms a second phase first can stop an eV or more short of either. A functional is left out if those defects lack it, or if in it they would form by themselves. A place that is lowest at both bounds is lowest at any composition, and otherwise these don't settle it.", "at the bound that is rich in Ir": {"between the sites": {"PBEsol": 2.0}, "bound to a vacancy on the Ir site": {"PBEsol": 0.0}, "beside a vacancy on the Al site": {"PBEsol": 2.66}}, "at the bound that is rich in Al": {"between the sites": {"PBEsol": 2.17}, "bound to a vacancy on the Ir site": {"PBEsol": 0.0}, "beside a vacancy on the Al site": {"PBEsol": 2.99}}, "halfway between those": {"between the sites": {"PBEsol": 2.09}, "bound to a vacancy on the Ir site": {"PBEsol": 0.0}, "beside a vacancy on the Al site": {"PBEsol": 2.83}}}, "series": ["The resistivity of N between the sites in conductors for wiring", "The resistivity of foreign atoms between the sites of IrAl", "The resistivity of N in place of an atom in conductors for wiring", "The resistivity of foreign atoms on the Ir site of IrAl", "The resistivity of foreign atoms on the Al site of IrAl", "The resistivity of N paired with a vacancy or a displaced atom in conductors for wiring"], "structures, in r²SCAN": {"crystal": {"primitive vectors, Å": [[2.9939, 0.0, 0.0], [0.0, 2.9939, 0.0], [0.0, 0.0, 2.9939]], "atoms, Å": ["Ir 0 0 0", "Al 1.497 1.497 1.497"], "supercell, in primitive vectors": [[3, 3, 3], [-3, 3, -3], [-3, -3, 3]]}, "N between the sites": {"place in the crystal, Å": [0.0, -0.002, 1.497], "nearest atoms, from there": ["N 0 0 0", "Ir 0 0.003 -1.973", "Ir 0 0.003 1.973", "Al 1.419 -1.418 0", "Al -1.419 -1.418 0", "Al -1.419 1.421 0", "Al 1.419 1.421 0", "Ir 0 -2.965 1.539", "Ir 0 -2.965 -1.539", "Ir 2.967 0.002 -1.538", "Ir 2.967 0.002 1.538", "Ir -2.967 0.002 -1.538", "Ir -2.967 0.002 1.538", "Ir 0 2.969 -1.538", "Ir 0 2.969 1.538", "Al 1.527 -1.525 3.096", "Al 1.527 -1.525 -3.096", "Al -1.527 -1.525 3.096", "Al -1.527 -1.525 -3.096", "Al -1.527 1.53 3.096", "Al 1.527 1.53 3.096", "Al 1.527 1.53 -3.096", "Al -1.527 1.53 -3.096"]}, "N bound to a vacancy on the Ir site": {"place in the crystal, Å": [0.0, 0.0, 0.0], "nearest atoms, from there": ["N 0 1.22 0", "Al -1.366 1.354 1.366", "Al 1.366 1.354 1.366", "Al 1.366 1.354 -1.366", "Al -1.366 1.354 -1.366", "Al 1.424 -1.443 -1.424", "Al 1.424 -1.443 1.424", "Al -1.424 -1.443 -1.424", "Al -1.424 -1.443 1.424", "Ir 0 -3.026 0", "Ir 3.061 -0.046 0", "Ir -3.061 -0.046 0", "Ir 0 -0.046 3.061", "Ir 0 -0.046 -3.061", "Ir 0 3.294 0", "Ir 0 2.989 -2.973", "Ir 2.973 2.989 0", "Ir -2.973 2.989 0", "Ir 0 2.989 2.973", "Ir 2.987 -0.007 2.987", "Ir 2.987 -0.007 -2.987", "Ir -2.987 -0.007 2.987", "Ir -2.987 -0.007 -2.987", "Ir 0 -3.005 3", "Ir 0 -3.005 -3", "Ir 3 -3.005 0", "Ir -3 -3.005 0"]}, "N beside a vacancy on the Al site": {"place in the crystal, Å": [1.497, 1.497, 1.497], "nearest atoms, from there": ["N 0 1.443 0", "Ir 1.431 1.447 -1.626", "Ir -1.431 1.447 -1.626", "Ir -1.431 1.447 1.626", "Ir 1.431 1.447 1.626", "Ir 1.498 -1.51 -1.517", "Ir 1.498 -1.51 1.517", "Ir -1.498 -1.51 -1.517", "Ir -1.498 -1.51 1.517", "Al 2.899 -0.002 0", "Al -2.899 -0.002 0", "Al 0 -2.923 0", "Al 0 -0.072 3.036", "Al 0 -0.072 -3.036", "Al 0 3.242 0", "Al 2.94 2.955 0", "Al -2.94 2.955 0", "Al 2.968 -2.975 0", "Al -2.968 -2.975 0", "Al 2.974 -0.004 3.001", "Al 2.974 -0.004 -3.001", "Al -2.974 -0.004 3.001", "Al -2.974 -0.004 -3.001", "Al 0 -2.994 2.99", "Al 0 -2.994 -2.99", "Al 0 3.014 -3.05", "Al 0 3.014 3.05"]}, "N at a vacancy of Ir, near Ir on the Al site": {"place of the site that lost its atom, Å": [1.497, 1.497, 1.497], "nearest atoms, from there": ["Ir -0.211 -0.252 0.252", "Ir 1.5 1.487 -1.487", "Ir -1.498 1.501 -1.501", "Ir 1.521 -1.505 -1.52", "Ir 1.521 1.52 1.505", "Ir -1.49 -1.512 -1.655", "Ir -1.49 1.655 1.512", "Ir 1.652 -1.538 1.538", "Al -2.775 -0.136 0.136", "Al -0.066 -0.092 2.847", "Al -0.066 -2.847 0.092", "Al 2.973 -0.002 0.002", "Al 0.013 0.008 -2.982", "Al 0.013 2.982 -0.008", "N -2.729 -1.489 1.489", "Al -2.876 -0.115 2.872", "Al -2.876 -2.872 0.115", "Al -0.025 -2.941 2.941", "Al -0.003 2.975 -2.975", "Al 2.988 2.986 0", "Al 2.988 0 -2.986", "Al -2.999 2.99 0.009", "Al -2.999 -0.009 -2.99", "Al 0.011 -3.001 -3.006", "Al 0.011 3.006 3.001", "Al 3.008 -3.002 -0.005", "Al 3.008 0.005 3.002", "Al -2.84 -2.853 2.853", "Ir -1.444 -4.538 1.496", "Ir -1.444 -1.496 4.538", "Ir -4.796 -1.495 1.495"]}}, "run_times": ["r²SCAN relaxation of the perfect crystal in our DFT code (2 atoms): 7 s on 8 vCPUs (AMD EPYC).", "r²SCAN relaxations from several starts, without symmetry, in our DFT code, 5 runs (64 to 65 atoms): 477 to 1,619 s each on 16 vCPUs (AMD EPYC, Intel Xeon).", "r²SCAN search for lower electronic states in our DFT code, 4 runs (64 to 65 atoms): 281 to 1,028 s each on 16 vCPUs (AMD EPYC, Intel Xeon).", "PBEsol stresses of the perfect crystal, for its volume, in our DFT code (2 atoms): 11 s on 8 vCPUs (AMD EPYC).", "PBEsol search for lower electronic states in our DFT code, 4 runs (64 to 65 atoms): 166 to 486 s each on 16 vCPUs (AMD EPYC, Intel Xeon).", "RPBE stresses of the perfect crystal, for its volume, in our DFT code (2 atoms): 11 s on 8 vCPUs (AMD EPYC).", "RPBE search for lower electronic states in our DFT code, 4 runs (64 to 65 atoms): 152 to 523 s each on 16 vCPUs (AMD EPYC, Intel Xeon).", "r²SCAN relaxation in our DFT code, 5 runs (216 to 217 atoms): 429 to 1,030 s each on 16 vCPUs (AMD EPYC, Intel Xeon).", "r²SCAN residual resistivity in our DFT code, 10 runs (64 to 217 atoms): 70 to 896 s each on 16 vCPUs (AMD EPYC, Intel Xeon).", "PBEsol residual resistivity in our DFT code, 4 runs (216 to 217 atoms): 362 to 501 s each on 16 vCPUs (AMD EPYC).", "RPBE residual resistivity in our DFT code, 3 runs (216 to 217 atoms): 262 to 402 s each on 16 vCPUs (AMD EPYC).", "LAK stresses of the perfect crystal, for its volume, in our DFT code (2 atoms): 12 s on 8 vCPUs (AMD EPYC).", "LAK residual resistivity in our DFT code, 2 runs (216 to 217 atoms): 536 to 635 s each on 16 vCPUs (AMD EPYC).", "r²SCAN+SOC residual resistivity in our DFT code, 4 runs (64 to 65 atoms): 315 to 648 s each on 16 vCPUs (AMD EPYC, Intel Xeon).", "r²SCAN single point on the perfect supercell in our DFT code, 2 runs (64 to 216 atoms): 9 to 33 s each on 16 vCPUs (AMD EPYC).", "PBEsol single point on the perfect supercell in our DFT code (216 atoms): 27 s on 16 vCPUs (AMD EPYC).", "RPBE single point on the perfect supercell in our DFT code (216 atoms): 32 s on 16 vCPUs (AMD EPYC).", "r²SCAN stresses of the perfect crystal, for its volume, in our DFT code (2 atoms): 9 s on 8 vCPUs (AMD EPYC).", "LAK residual resistivity in our DFT code, in which at least one calculation stopped for want of memory, 2 runs: 449 to 781 s each on 16 vCPUs (AMD EPYC, Intel Xeon).", "LAK residual resistivity in our DFT code (216 atoms): 28 s on one H200.", "RPBE residual resistivity in our DFT code, in which at least one calculation stopped for want of memory: 301 s on 16 vCPUs (AMD EPYC).", "RPBE residual resistivity in our DFT code (216 atoms): 28 s on one H100.", "LAK residual resistivity in our DFT code (216 atoms): 33 s on one H100."]}